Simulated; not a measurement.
{"material": "amorphous SiO₂/largely crystalline HfO₂ with an oxide layer of 50% Ge and 50% Sr, at 3.6×10¹⁴ cations/cm²", "family": "thinner and thicker dipole layers between amorphous silica and largely crystalline hafnia", "design": {"dopant": "Sr", "codopant": "Ge", "share": 50, "cations": 4}, "added_cations_1e14_per_cm2": {"Ge": 1.81, "Sr": 1.81}, "method": "Learned potentials made this structure. NEP89 quenched the two films, and PET-MAD relaxed them, and then, with every mass set to 25 u, melted the middle of the stack at 5000 K, held it at 3200 K for 4.5 ps, cooled it to 1400 K in 9 ps and then to 100 K, and relaxed it. r²SCAN at 500 eV (PAW, Γ point, dipole correction) then relaxed it for up to 12 steps, towards 0.12 eV/Å. Atoms tagged 0 stayed where the potentials put them, and those tagged 2 moved as one body. The undoped stacks' and crystalline oxides' values were calculated beforehand in the DFT code, with the same PAW files. A threshold shift is the vacuum step of a blank, which is the same stack with a layer of HfO₂, less this stack's. The blank's layer has as many cations as this one. What HSE06 adds to the blank is taken from a blank with eight. No cell was tested for whether bonds still join the silica to the hafnia.", "check_against_measurements": "At this dose the method failed its check. With La, Al and Y, mean shifts from the blank were 0.165 V off, where predicting no shift gives 0.166, though the three came out in the measured order. From the stack with no layer, which wasn't the check's zero, they were 0.05 V off. The measured values were interpolated or scaled from other doses, and the other elements and quantities are unchecked at this one. No measured shift was compared for Ge. Measured with Sr alone, in other stacks: the most negative of five caps of unknown dose (Kirsch et al., Applied Physics Letters, 2008), whose shifts were 0.25 to 0.6 V in size (Sivasubramani et al., VLSI Symposium 2007).", "limits": "There is no silicon channel, gate metal or fixed charge, and the layer was put at the interface by hand. The potentials have no explicit long-range electrostatics. PET-MAD's energies favour large dipoles more than r²SCAN's do, so it probably exaggerates differences between layers. The slab's free faces can set its gap. The melt's height is fixed by an assumed volume for each oxide, which the added thickness mostly repeats.", "note": "This is one small glass. Its step scatters from glass to glass by 0.6 to 1.2 V, depending on the layer, so only the mean of many is a prediction. A state's shares are as the DFT code divides it among the atoms, and another division would give other shares.", "zero_of_the_shifts": "The blank only adds HfO₂ to HfO₂, which should shift nothing, yet its vacuum step lies 0.21 ± 0.05 V from that of the stack with no layer, for an unknown cause. So the zero of these shifts is unsure by about that much, and those from the blank were mostly more negative than the measured ones.", "threshold_shift_of_all_cells_V": {"mean": -0.44, "standard_error": 0.072, "cells": 128, "mean_from_the_stack_with_no_layer": -0.226}, "r2SCAN": {"vacuum_step_hafnia_less_silica_eV": -1.01, "slab_gap_eV": 4.122, "highest_filled_state_shares": {"O": 0.95, "Si": 0.0, "Hf": 0.01, "Sr": 0.01, "Ge": 0.03}, "lowest_empty_state_shares": {"O": 0.39, "Si": 0.0, "Hf": 0.61, "Sr": 0.0, "Ge": 0.0}, "threshold_shift_V": -0.437, "largest_force_left_eV_per_angstrom": 0.058, "dopants": {"Ge": {"effective_coordination_number": 3.91, "oxygen_bond_angstrom": 1.753, "share_of_its_oxygens_on_Si": 0.25, "share_of_its_oxygens_on_Hf": 0.62}, "Sr": {"effective_coordination_number": 4.76, "oxygen_bond_angstrom": 2.521, "share_of_its_oxygens_on_Si": 0.33, "share_of_its_oxygens_on_Hf": 0.67}}, "Si_O_Si_bridges": 45, "oxygens_on_one_Si": 6, "O_O_bonds": 0}, "structure_from_the_learned_potentials": {"cell_angstrom": [10.5, 10.5, 28.0], "elements": "O Si O O O O Si O O O Si O O Si O O Si Si Si O O Si O O O Si Si O Si O O O Si O O Si Si O O Si O Si O Si O O O O Si Si O O Si O O Si O O Si O O O O O O O Si O O O Si O O O Hf O O O O O Hf O O Hf O O Hf O O O Hf O O O Hf O O O Hf O Hf O O O O O O O O O O O Hf O O Hf Hf Hf O O Hf O O Hf Hf Hf Hf Hf Hf Hf O O O Hf Hf Hf O O O O O O Hf O Sr O O Ge O O Sr Ge O O", "tags": "0100100010110011011101001011001101001001100010000001001000010111011011111122122211121122122121122121112221121222221121222221212221111111211112121111111111", "positions_angstrom": [[7.891, 5.193, 6.611], [9.363, 1.786, 10.632], [6.822, 0.282, 8.341], [1.609, 0.13, 8.292], [1.746, 2.056, 10.518], [0.536, 1.276, 6.17], [8.693, 3.921, 7.276], [8.406, 7.182, 8.313], [3.609, 8.661, 12.364], [0.491, 7.145, 8.205], [8.868, 4.646, 10.377], [7.826, 1.742, 10.154], [2.058, 3.404, 5.662], [9.74, 7.282, 9.251], [9.663, 6.091, 10.407], [7.166, 8.948, 10.123], [4.563, 2.6, 8.55], [2.199, 7.887, 12.048], [1.252, 6.424, 14.934], [5.227, 5.054, 12.293], [5.439, 8.671, 8.044], [9.981, 9.39, 11.444], [3.94, 5.146, 5.523], [1.858, 6.798, 5.932], [2.685, 4.693, 9.933], [4.308, 0.776, 6.221], [6.069, 5.716, 11.148], [0.963, 8.949, 11.932], [6.03, 9.64, 9.195], [7.02, 7.79, 6.138], [6.106, 9.34, 12.481], [4.273, 0.66, 12.743], [7.302, 1.797, 8.607], [9.883, 8.739, 9.952], [4.41, 7.724, 5.777], [0.564, 7.515, 6.609], [7.231, 8.517, 11.682], [9.622, 7.086, 5.981], [4.414, 2.258, 5.473], [2.845, 3.271, 10.756], [9.735, 0.526, 11.61], [1.221, 1.483, 9.094], [6.127, 2.892, 8.648], [3.434, 6.524, 6.259], [2.993, 3.463, 12.335], [3.928, 3.719, 7.595], [5.436, 10.142, 5.864], [4.317, 1.161, 7.813], [8.194, 6.815, 6.732], [3.628, 3.622, 6.006], [8.135, 2.38, 7.323], [1.827, 7.111, 13.5], [0.884, 2.815, 6.591], [3.536, 6.479, 7.868], [10.124, 1.415, 9.265], [1.424, 10.497, 6.67], [8.848, 4.271, 8.836], [2.868, 0.084, 5.933], [5.616, 8.594, 6.428], [7.316, 4.756, 10.776], [0.703, 9.109, 6.351], [6.828, 6.979, 11.799], [9.548, 3.345, 11.174], [4.846, 10.027, 10.279], [10.112, 3.799, 6.502], [4.14, 2.585, 10.083], [3.411, 6.12, 9.534], [1.507, 2.741, 8.107], [5.004, 6.115, 9.968], [8.725, 8.761, 12.278], [4.664, 9.888, 11.914], [2.547, 7.114, 10.616], [6.9, 3.432, 18.53], [5.17, 8.716, 17.087], [10.132, 0.703, 20.998], [8.385, 10.087, 20.711], [10.224, 0.895, 18.947], [6.633, 9.765, 22.523], [8.384, 7.363, 20.519], [8.38, 2.114, 20.512], [9.886, 4.931, 16.522], [8.33, 6.242, 16.931], [8.06, 1.104, 16.667], [4.882, 8.617, 22.1], [10.216, 6.029, 18.798], [8.178, 3.973, 15.955], [1.381, 8.619, 22.104], [1.381, 4.84, 20.714], [2.646, 8.574, 18.03], [4.882, 10.088, 20.708], [8.381, 3.364, 22.098], [3.264, 3.352, 18.319], [8.382, 4.838, 20.711], [9.904, 3.354, 17.98], [8.699, 7.542, 18.428], [3.133, 2.072, 22.467], [3.136, 7.323, 22.476], [5.0, 6.036, 16.816], [6.632, 5.952, 21.002], [2.893, 0.83, 18.982], [4.532, 1.166, 14.742], [1.295, 1.208, 17.028], [4.88, 4.84, 20.712], [6.629, 7.324, 22.471], [6.631, 2.072, 22.465], [5.214, 3.596, 16.686], [2.536, 6.542, 16.01], [4.878, 7.364, 20.516], [0.038, 8.559, 18.353], [4.88, 2.114, 20.511], [10.128, 2.071, 22.47], [1.381, 10.089, 20.711], [3.131, 0.703, 20.996], [1.378, 7.366, 20.521], [6.078, 10.424, 14.975], [8.45, 2.0, 18.352], [8.383, 8.616, 22.102], [3.404, 4.557, 16.431], [3.13, 9.765, 22.524], [1.378, 2.116, 20.514], [4.88, 3.364, 22.097], [10.134, 9.763, 22.527], [10.129, 7.321, 22.48], [1.41, 6.933, 17.988], [10.131, 5.954, 21.005], [1.358, 2.72, 18.423], [1.38, 3.367, 22.1], [6.634, 0.701, 20.996], [3.13, 5.955, 21.004], [6.464, 10.283, 16.961], [5.475, 2.777, 13.928], [4.809, 1.043, 16.883], [6.58, 0.878, 18.864], [6.736, 4.899, 17.161], [4.765, 7.311, 18.365], [5.023, 2.34, 18.335], [6.631, 4.513, 22.525], [6.595, 6.333, 18.847], [7.756, 9.051, 17.823], [3.138, 6.134, 18.835], [1.412, 4.553, 17.25], [10.131, 4.512, 22.527], [1.411, 10.099, 18.362], [3.13, 4.513, 22.527], [4.188, 8.073, 14.944], [3.82, 5.085, 14.52], [0.451, 5.036, 14.728], [1.648, 1.4, 15.254], [0.151, 1.668, 14.532], [2.777, 0.055, 14.97], [8.324, 1.977, 14.486], [4.364, 3.976, 13.333], [0.235, 7.02, 16.129], [2.946, 2.67, 15.334]]}, "structure_after_r2SCAN": {"cell_angstrom": [10.5, 10.5, 28.0], "elements": "O Si O O O O Si O O O Si O O Si O O Si Si Si O O Si O O O Si Si O Si O O O Si O O Si Si O O Si O Si O Si O O O O Si Si O O Si O O Si O O Si O O O O O O O Si O O O Si O O O Hf O O O O O Hf O O Hf O O Hf O O O Hf O O O Hf O O O Hf O Hf O O O O O O O O O O O Hf O O Hf Hf Hf O O Hf O O Hf Hf Hf Hf Hf Hf Hf O O O Hf Hf Hf O O O O O O Hf O Sr O O Ge O O Sr Ge O O", "tags": "0100100010110011011101001011001101001001100010000001001000010111011011111122122211121122122121122121112221121222221121222221212221111111211112121111111111", "positions_angstrom": [[7.891, 5.193, 6.611], [9.347, 1.808, 10.635], [6.822, 0.282, 8.341], [1.609, 0.13, 8.292], [1.732, 2.098, 10.508], [0.536, 1.276, 6.17], [8.693, 3.921, 7.276], [8.406, 7.182, 8.313], [3.593, 8.878, 12.231], [0.491, 7.145, 8.205], [8.895, 4.689, 10.365], [7.816, 1.766, 10.148], [2.058, 3.404, 5.662], [9.74, 7.282, 9.251], [9.741, 6.1, 10.396], [7.084, 8.837, 10.137], [4.563, 2.6, 8.55], [2.219, 8.064, 11.904], [1.367, 6.745, 14.782], [5.096, 4.807, 11.917], [5.439, 8.671, 8.044], [9.91, 9.409, 11.398], [3.94, 5.146, 5.523], [1.858, 6.798, 5.932], [2.731, 4.76, 9.952], [4.308, 0.776, 6.221], [6.02, 5.768, 11.109], [0.938, 9.067, 11.796], [6.03, 9.64, 9.195], [7.02, 7.79, 6.138], [6.077, 9.428, 12.463], [4.367, 0.886, 12.575], [7.302, 1.797, 8.607], [9.804, 8.762, 9.908], [4.41, 7.724, 5.777], [0.564, 7.515, 6.609], [7.153, 8.495, 11.714], [9.622, 7.086, 5.981], [4.414, 2.258, 5.473], [2.84, 3.317, 10.76], [9.643, 0.529, 11.61], [1.221, 1.483, 9.094], [6.127, 2.892, 8.648], [3.434, 6.524, 6.259], [2.893, 3.504, 12.353], [3.928, 3.719, 7.595], [5.436, 10.142, 5.864], [4.317, 1.161, 7.813], [8.194, 6.815, 6.732], [3.628, 3.622, 6.006], [8.135, 2.38, 7.323], [1.899, 7.293, 13.318], [0.884, 2.815, 6.591], [3.536, 6.479, 7.868], [10.123, 1.418, 9.28], [1.424, 10.497, 6.67], [8.848, 4.271, 8.836], [2.868, 0.084, 5.933], [5.616, 8.594, 6.428], [7.373, 4.965, 10.758], [0.703, 9.109, 6.351], [6.584, 7.009, 12.018], [9.51, 3.371, 11.181], [4.87, 10.147, 10.211], [10.112, 3.799, 6.502], [4.108, 2.6, 10.07], [3.439, 6.184, 9.519], [1.507, 2.741, 8.107], [5.042, 6.288, 9.907], [8.683, 8.703, 12.235], [4.685, 10.055, 11.83], [2.577, 7.24, 10.519], [7.027, 3.782, 18.331], [5.274, 9.048, 16.686], [10.28, 1.076, 20.729], [8.533, 10.46, 20.442], [10.378, 1.282, 18.676], [6.781, 10.138, 22.254], [8.532, 7.736, 20.25], [8.528, 2.487, 20.242], [10.004, 5.298, 16.369], [8.452, 6.629, 16.702], [8.218, 1.409, 16.448], [5.03, 8.991, 21.831], [10.36, 6.415, 18.544], [8.299, 4.311, 15.802], [1.529, 8.992, 21.834], [1.529, 5.214, 20.444], [2.806, 8.97, 17.85], [5.03, 10.461, 20.439], [8.529, 3.738, 21.828], [3.398, 3.738, 18.102], [8.53, 5.212, 20.442], [10.018, 3.761, 17.819], [8.866, 7.943, 18.174], [3.281, 2.445, 22.198], [3.284, 7.696, 22.207], [5.172, 6.418, 16.544], [6.78, 6.325, 20.733], [3.042, 1.216, 18.704], [4.604, 1.386, 14.565], [1.418, 1.71, 16.757], [5.028, 5.213, 20.443], [6.777, 7.697, 22.202], [6.779, 2.446, 22.196], [5.34, 3.969, 16.505], [2.686, 6.897, 15.803], [5.026, 7.738, 20.247], [0.173, 8.982, 18.079], [5.028, 2.487, 20.242], [10.276, 2.444, 22.201], [1.529, 10.462, 20.442], [3.279, 1.076, 20.727], [1.526, 7.74, 20.252], [6.29, 10.837, 14.731], [8.58, 2.373, 18.1], [8.531, 8.99, 21.833], [3.542, 4.949, 16.287], [3.278, 10.138, 22.254], [1.526, 2.489, 20.244], [5.028, 3.738, 21.828], [10.282, 10.137, 22.258], [10.277, 7.695, 22.21], [1.566, 7.346, 17.776], [10.279, 6.328, 20.736], [1.476, 3.135, 18.209], [1.528, 3.74, 21.83], [6.782, 1.074, 20.726], [3.278, 6.328, 20.735], [6.581, 10.639, 16.716], [5.517, 3.015, 13.85], [4.915, 1.367, 16.658], [6.708, 1.243, 18.603], [6.874, 5.255, 16.983], [4.919, 7.729, 18.08], [5.138, 2.692, 18.1], [6.779, 4.886, 22.256], [6.709, 6.683, 18.601], [7.736, 9.363, 17.699], [3.323, 6.506, 18.54], [1.543, 4.942, 17.066], [10.279, 4.885, 22.258], [1.564, 10.524, 18.043], [3.278, 4.886, 22.258], [4.669, 7.917, 14.572], [4.048, 5.473, 14.307], [0.569, 5.357, 14.601], [1.689, 1.943, 14.968], [0.179, 2.228, 14.284], [2.727, 0.55, 14.721], [8.293, 2.365, 14.29], [4.278, 4.11, 13.287], [0.375, 7.407, 15.938], [3.064, 3.161, 15.076]]}, "run_times": ["melt and quench of 2 cells with the learned potential PET-MAD, 64 runs (154 atoms): 1,842 to 5,367 s each on 4 vCPUs (AMD EPYC, Intel Xeon).", "r²SCAN relaxation, 128 runs (154 atoms): 109 to 813 s each on 16 vCPUs (AMD EPYC, Intel Xeon).", "HSE06 single point, 4 runs (154 atoms): 447 to 645 s each on 16 vCPUs (AMD EPYC)."]}